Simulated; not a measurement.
{"formula": "YCu2", "space_group": "Imma", "property": "relaxed structure and ground state", "method": {"name": "vdW-DF2", "program": "VASP 6.6.1", "in_general": "The crystal is relaxed with density functional theory in VASP, a plane-wave PAW code, using vdW-DF2, a nonlocal van der Waals functional, with spin. DFT starts from a learned potential's guess (PET-MAD or PET-OMat) where that lies near the starting structure, and from the starting structure too where the guess goes far. A few collinear magnetic orders are tried wherever a moment survives, and the relaxation keeps the starting symmetry unless such an order lowers it. All this is at 0 K, for perfectly ordered crystals, without zero-point energy, spin–orbit coupling or a Hubbard U. VASP gives the energies, forces and stresses, and our own optimiser moves the atoms and the cell, with the stress corrected for the finite cutoff."}, "structure": {"cell": {"a": 4.35, "b": 7.266, "c": 7.531}, "sites": [["Y", "4e", 0, 0.25, 0.0092], ["Cu", "8h", 0, 0.0085, 0.6664]], "relaxed_in": "vdW-DF2", "starting_structure": "a measured one from the Crystallography Open Database", "before_relaxation": {"space_group": "Imma", "cell": {"a": 4.308, "b": 6.891, "c": 7.303}, "sites": [["Y", "4e", 0, 0.25, 0.046], ["Cu", "8h", 0, 0.052, 0.662]]}}, "values": {"volume_Å3_per_atom": 19.83, "density_g_per_cm3": 6.03, "formation_energy_eV_per_atom": -0.391, "band_gap_eV": 0.0, "magnetic_order": "none"}, "measured": ["Measured at an unlisted temperature: a = 4.308 Å, b = 6.891 Å and c = 7.303 Å (Kejriwal and Ryba, Acta Crystallographica 16, 853, 1963; COD 2310298). The relaxed volume is 9.8% larger. In the measured cell, the relaxed fractional coordinates put every atom within 0.31 Å of its measured place."], "notes_on_the_results": {"notes": ["Relaxed YCu₂: space group Imma, 6 atoms in the primitive cell, 19.83 Å³ per atom, 6.03 g/cm³", "Neighbours: Y has 12 Cu at 3.08 to 3.12 Å and 2 Y at 3.64 Å. Cu has 3 Cu at 2.51 Å and 6 Y at 3.08 to 3.12 Å.", "Formation energy: −0.391 eV per atom, from hcp Y (space group P6_3/mmc) and fcc Cu (space group Fm-3m).", "Magnetism: no moments. No lower state came from starting with parallel spins.", "Band gap (vdW-DF2): none, so it is a metal. The density of states at the Fermi level, averaged over about 0.1 eV, is 0.53 per eV per atom."]}, "run_times": {"this_calculation": ["VASP, vdW-DF2 single point, 3 runs (6 atoms, light settings): from 61 s (45 k-points, spin-polarised) to 4.7 min (180 k-points) on 16 vCPUs, summing to 7.8 min.", "The learned potential PET-OMat, finite-difference Hessian to precondition DFT's relaxation, 3 runs (6 atoms): 9 to 10 s each on 4 vCPUs (AMD EPYC), summing to 28 s.", "VASP, vdW-DF2 relaxation, 3 runs (6 atoms): from 7.4 min (160 k-points, 9 steps) to 17 min (384 k-points, 8 steps) on 16 vCPUs (AMD EPYC), summing to 38 min.", "VASP, vdW-DF2 single point with band energies (6 atoms, 360 k-points, bands at 182 k-points): 2.7 min on 16 vCPUs (Intel Xeon).", "Together these used 13 vCPU-hours."]}}